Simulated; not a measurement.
{"formula": "Ta2NbIn", "space_group": "P4/mmm", "property": "electric field gradients and quadrupole couplings", "method": {"name": "r²SCAN", "program": "dft", "known_error": "In our tests on 74 crystals, 83 quadrupole couplings of various elements lay typically 10% from the measured ones, and within 25% four times in five, though small ones can be far off."}, "notes": ["The gradients are for atoms at rest. Vzz is the tensor's principal value of largest size. A coupling is the size of eQVzz/h, for the isotope's tabulated quadrupole moment Q (Stone, IAEA, INDC(NDS)-0833, 2021).", "Spin–orbit coupling is left out, which can move the gradients at and beside Ta and In. In our tests it moved some heavy elements' by next to nothing, and Bi's in Bi₂Se₃ by over half."], "caution": "Some of these results are doubtful; see the notes after them.", "values": {"sites": {"Ta": {"Vzz_1e21_V_per_m2": -24.4, "asymmetry": 0.0, "isotope": "181Ta", "quadrupole_coupling_size_MHz": 1872, "highest_NQR_line_MHz": 401}, "Nb": {"Vzz_1e21_V_per_m2": -4.3, "asymmetry": 0.0, "isotope": "93Nb", "quadrupole_coupling_size_MHz": 33.3, "highest_NQR_line_MHz": 5.55}, "In": {"Vzz_1e21_V_per_m2": 3.74, "asymmetry": 0.0, "Vzz_axis": "along c", "isotope": "115In", "quadrupole_coupling_size_MHz": 69.8, "highest_NQR_line_MHz": 11.6}}}, "structure": {"cell": {"a": 4.495, "c": 3.672}, "sites": [["Ta", "2e", 0, 0.5, 0.5], ["Nb", "1a", 0, 0, 0], ["In", "1c", 0.5, 0.5, 0]], "relaxed_in": "r²SCAN", "starting_structure": "a calculated one from the Alexandria database"}, "ground_state": {"method": "r²SCAN", "program": "dft", "energy_above_hull_meV_per_atom": 72, "magnetic_order": "none"}, "notes_on_the_results": {"notes": ["By Löwdin's projections, In's p orbital along the axis of Vzz holds 0.82 electrons, and the two across it 0.94 each on average. These counts move charge from anions to cations, so they compare only between sites with like neighbours, and to about 0.03 electron. In our tests an imbalance of under 0.2 electron followed the gradient poorly.", "At Ta and Nb, a coarser mesh of k-points may change the gradient by up to a quarter, or by 0.04 × 10²¹ V/m² where it is small."]}, "run_times": {"this_property": ["r²SCAN single point with electric field gradients (4 atoms, 13,500 k-points): 13 s on 16 vCPUs (Intel Xeon).", "r²SCAN single point with electric field gradients (4 atoms, 5,070 k-points): 29 s on 4 vCPUs (Intel Xeon).", "r²SCAN single point (4 atoms, 2,816 k-points): 25 s on 4 vCPUs (Intel Xeon).", "Together these used 7.1 vCPU-minutes."]}}